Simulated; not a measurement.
{"formula": "Mn3F10", "space_group": "P-1", "property": "electric field gradients and quadrupole couplings", "method": {"name": "r²SCAN+U (U = 1.7 eV on Mn)", "program": "dft", "known_error": "In our tests on 74 crystals, none a known magnet or with a U, 83 quadrupole couplings lay typically 10% from the measured ones, but small ones can be far off, and in four salts with nearly degenerate d orbitals Fe's Mössbauer splittings were mostly 1.6 to 3 times too large."}, "notes": ["The gradients are for atoms at rest. Vzz is the tensor's principal value of largest size. A coupling is the size of eQVzz/h, for the isotope's tabulated quadrupole moment Q (Stone, IAEA, INDC(NDS)-0833, 2021). A site's number counts its element's sites in the structure's order.", "The gradients are those of the magnetic state, whose order, uneven filling of the orbitals or slight distortion can give a site a gradient or an asymmetry that the structure's symmetry forbids. Where it makes a site's atoms differ, the largest is given. An NQR line leaves out the hyperfine field of that order, which would split it.", "The remaining notes are on the crystal's structure and ground state.", "In our tests on five chlorides and bromides, the gap in r²SCAN with a U was up to 1.5 eV too narrow. We have tested no fluoride, whose gap may be several eV too narrow.", "r²SCAN+U can choose the wrong magnetic order, or give one to a crystal that really has none."], "caution": "Some of these results are doubtful; see the notes after them.", "structure": {"cell": {"a": 6.231, "b": 7.494, "c": 9.498, "alpha": 111.33, "beta": 108.66, "gamma": 92.2}, "sites": [["Mn", "2i", 0.0688, 0.4845, 0.662], ["Mn", "2i", 0.1933, 0.0288, 0.8817], ["Mn", "2i", 0.2547, 0.9845, 0.4941], ["F", "1a", 0, 0, 0], ["F", "1d", 0.5, 0, 0], ["F", "2i", 0.0081, 0.2057, 0.5456], ["F", "2i", 0.0945, 0.5471, 0.2318], ["F", "2i", 0.1142, 0.9648, 0.2867], ["F", "2i", 0.1149, 0.7472, 0.759], ["F", "2i", 0.1952, 0.507, 0.508], ["F", "2i", 0.2519, 0.2767, 0.9776], ["F", "2i", 0.3314, 0.0245, 0.7079], ["F", "2i", 0.3284, 0.4686, 0.7847], ["F", "2i", 0.5123, 0.8223, 0.4625]], "relaxed_in": "r²SCAN+U (U = 1.7 eV on Mn)", "starting_structure": "a calculated one from the Materials Project"}, "values": {"sites": {"Mn1": {"Vzz_1e21_V_per_m2": 7.08, "asymmetry": 0.25, "Vzz_axis": "towards a neighbouring F", "isotope": "55Mn", "quadrupole_coupling_size_MHz": 56.5, "highest_NQR_line_MHz": 16.7}, "Mn2": {"Vzz_1e21_V_per_m2": 6.56, "asymmetry": 0.12, "Vzz_axis": "towards a neighbouring F", "isotope": "55Mn", "quadrupole_coupling_size_MHz": 52.3, "highest_NQR_line_MHz": 15.7}, "Mn3": {"Vzz_1e21_V_per_m2": 2.96, "asymmetry": 0.76, "Vzz_axis": "towards a neighbouring F", "isotope": "55Mn", "quadrupole_coupling_size_MHz": 23.6, "highest_NQR_line_MHz": 6.49}, "F1": {"Vzz_1e21_V_per_m2": 14.8, "asymmetry": 0.09}, "F2": {"Vzz_1e21_V_per_m2": 14.7, "asymmetry": 0.09}, "F3": {"Vzz_1e21_V_per_m2": 12.2, "asymmetry": 0.87}, "F4": {"Vzz_1e21_V_per_m2": 17.4, "asymmetry": 0.07}, "F5": {"Vzz_1e21_V_per_m2": 14.3, "asymmetry": 0.2}, "F6": {"Vzz_1e21_V_per_m2": 18.4, "asymmetry": 0.04}, "F7": {"Vzz_1e21_V_per_m2": 9.16, "asymmetry": 1.0}, "F8": {"Vzz_1e21_V_per_m2": 17.5, "asymmetry": 0.05}, "F9": {"Vzz_1e21_V_per_m2": 14.1, "asymmetry": 0.18}, "F10": {"Vzz_1e21_V_per_m2": 17.6, "asymmetry": 0.06}, "F11": {"Vzz_1e21_V_per_m2": 10.4, "asymmetry": 0.73}}}, "ground_state": {"method": "r²SCAN+U", "program": "dft", "energy_above_hull_meV_per_atom": 89, "magnetic_order": "antiferromagnetic"}, "notes_on_the_results": {"notes": ["By Löwdin's projections, Mn1's d orbitals hold 4.79 electrons, and dxy + dx²−y² − (dxz + dyz)/2 − dz² is +0.14, with z along the axis of Vzz; Mn2's d orbitals hold 4.86 electrons, and dxy + dx²−y² − (dxz + dyz)/2 − dz² is +0.43, with z along the axis of Vzz; Mn3's d orbitals hold 4.89 electrons, and dxy + dx²−y² − (dxz + dyz)/2 − dz² is +0.16, with z along the axis of Vzz. These counts move charge from anions to cations, so they compare only between sites with like neighbours, and to about 0.03 electron. A positive imbalance makes Vzz more positive, but uneven p orbitals, which aren't counted, often outweigh it.", "Where the asymmetry is near 1, Vzz's sign and axis say little.", "The remaining notes are on the crystal's structure and ground state.", "The electrons with a U may settle in several states, and this is the lowest that a search found in this cell."]}, "run_times": {"this_property": ["r²SCAN+U single point with electric field gradients (52 atoms, 56 k-points, spin-polarised): 3.9 min on 16 vCPUs (AMD EPYC).", "r²SCAN+U single point (52 atoms, 56 k-points, spin-polarised): 4.2 min on 16 vCPUs (AMD EPYC).", "Together these used 2.2 vCPU-hours."]}}